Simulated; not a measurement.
{"formula": "TlCuSe2", "space_group": "I-42d", "property": "plasma frequency and Fermi velocity", "method": {"name": "r²SCAN", "program": "The DFT code and BoltzTraP2 26.3.1", "known_error": "In our tests on 28 metals, its plasma frequencies missed the measured ones by 13% in the median and were mostly too high, most of all in the magnets Fe and FeSn, at 1.7 and 2.6 times the measured."}, "notes": ["BoltzTraP2 interpolated the bands from 1590 irreducible k-points. The sums over the Fermi surface are at 300 K, without spin–orbit coupling. The plasma frequency is Drude's, unscreened. All electrons are taken to have one mean free path λ, which isn't calculated. Correlations that make electrons heavier are left out.", "The remaining notes are on the crystal's structure and ground state.", "r²SCAN puts Cu's and Ag's filled d levels too high, so such a compound's gap is typically 0.6 to 1.1 eV too narrow, and can close."], "caution": "Some of these results are doubtful; see the notes after them.", "structure": {"cell": {"a": 5.891, "c": 11.845}, "sites": [["Tl", "4a", 0, 0, 0], ["Cu", "4b", 0, 0, 0.5], ["Se", "8d", 0.2961, 0.25, 0.125]], "relaxed_in": "r²SCAN", "starting_structure": "a measured one from the Crystallography Open Database"}, "values": {"plasma_frequency_eV": 0.27, "rms_fermi_velocity_1e5_m_per_s": 2.18, "resistivity_times_mean_free_path_1e-16_ohm_m2": null, "lowest_plasma_frequency_eV": 0.23, "highest_plasma_frequency_eV": 0.28, "resistivity_times_mean_free_path_along_best_axis_1e-16_ohm_m2": null, "resistivity_times_mean_free_path_along_worst_axis_1e-16_ohm_m2": null}, "ground_state": {"method": "r²SCAN", "program": "dft", "energy_above_hull_meV_per_atom": 0, "magnetic_order": "none"}, "notes_on_the_results": {"notes": ["The plasma frequency is 0.28 eV in the ab plane and 0.23 along c, with a root mean square of 0.27. On their own k-mesh, these sums have 0.015 states per eV and atom at the Fermi level.", "The resistivity times λ is 1600 × 10⁻¹⁶ Ω m² in the ab plane and 2000 along c, with a harmonic mean of 1700. A product of over 999 isn't given as a value, since it is only rough, and the k-mesh's noise can make it far too low.", "In this method it has few carriers, whose number rests on a slight overlap of the bands, so these figures are only rough."]}, "run_times": {"this_property": ["r²SCAN single point with band energies, 2 runs (8 atoms, 245 k-points): 22 s (bands at 46 k-points) and 32 s (bands at 105 k-points) on 4 vCPUs (AMD EPYC).", "r²SCAN single point with band energies, 7 runs (8 atoms, 245 k-points): from 18 s (bands at 278 k-points) to 88 s (bands at 1,590 k-points) on 16 vCPUs (AMD EPYC), summing to 4.0 min.", "BoltzTraP2, band interpolation and Boltzmann transport, 5 runs (8 atoms, 4 bands): from 3 s (46 irreducible k-points) to 15 s (1,590 irreducible k-points) on 4 vCPUs, summing to 28 s.", "Together these used 69 vCPU-minutes."]}}